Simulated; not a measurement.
{"formula": "BiCuO(AsO4)", "space_group": "P-1", "property": "magnetic ground state among collinear orders", "method": {"name": "r²SCAN+U (U = 3 eV on Cu)", "program": "dft", "known_error": "It can choose the wrong order, or give one to a crystal that really has none, and on three antiferromagnets of divalent Cu in our tests, r²SCAN with a U made the strongest coupling 1.3 to 1.9 times the measured one. Its competing phases and elements may have used any of our builds. Put on one zero, their energies agreed within 0.13 meV per atom in nine of ten, but about one magnetic run in fifty ended in another state."}, "notes": ["The moments are spins alone, and a site's is that within a sphere whose radius is about 0.4 of its atom's shortest bond.", "A label such as O4 counts that element's sites, in the structure's order.", "The values with spin–orbit coupling rest on a further run, with no atom moved and the spins started along c. All the others leave it out.", "In our tests on ten oxides and oxychlorides of divalent Cu, the gap in r²SCAN with a U missed measured ones by 0.4 eV on average, and was from 1.0 too narrow to 0.4 too wide.", "Where Cu is beyond divalent, the gap and the moments can be false: r²SCAN with a U gave both to LaCuO₃, whose films are paramagnetic metals (Wang et al., arXiv:2504.07369, 2025)."], "caution": "Some of these results are doubtful; see the notes after them.", "structure": {"cell": {"a": 5.152, "b": 6.83, "c": 7.315, "alpha": 112.89, "beta": 98.22, "gamma": 105.72}, "sites": [["Bi", "2i", 0.0992, 0.0312, 0.2614], ["Cu", "2i", 0.3337, 0.7443, 0.8789], ["As", "2i", 0.3447, 0.6072, 0.3072], ["O", "2i", 0.0782, 0.3722, 0.2694], ["O", "2i", 0.2286, 0.7216, 0.1599], ["O", "2i", 0.2744, 0.0419, 0.0171], ["O", "2i", 0.3697, 0.4479, 0.7483], ["O", "2i", 0.438, 0.7953, 0.5616]], "relaxed_in": "r²SCAN+U (U = 3 eV on Cu)", "starting_structure": "a calculated one from the Open Quantum Materials Database"}, "values": {"magnetic_order": "antiferromagnetic", "kind_of_order_is_decided_in_this_method": true, "net_moment_μB_per_formula_unit": 0.0, "site_moments_μB": {"Cu": [0.73, -0.73], "O4": [0.05, -0.05]}, "with_spin_orbit": {"sizes_of_spin_moments_μB": {"Cu": 0.73}}, "without_it_on_the_same_k_points": {"sizes_of_spin_moments_μB": {"Cu": 0.73}}, "list_of_orders": [{"order": "spins opposed in all of the Cu–Cu pairs at 3.04 Å, all at 4.91 Å, all at 5.13 Å, none at 5.16 Å and none at 5.27 Å", "energy_meV_per_magnetic_atom": -2.5}, {"order": "spins opposed in all of the Cu–Cu pairs at 3.04 Å, none at 4.91 Å, none at 5.13 Å, none at 5.16 Å and none at 5.27 Å", "energy_meV_per_magnetic_atom": -2.4}, {"order": "the ground state's order (spins opposed in all of the Cu–Cu pairs at 3.04 Å, all at 4.91 Å, all at 5.13 Å, none at 5.16 Å and all at 5.27 Å)", "energy_meV_per_magnetic_atom": -2.3}, {"order": "spins opposed in all of the Cu–Cu pairs at 3.04 Å, none at 4.91 Å, none at 5.13 Å, none at 5.16 Å and all at 5.27 Å", "energy_meV_per_magnetic_atom": -2.2}, {"order": "parallel spins", "energy_meV_per_magnetic_atom": 0}]}, "ground_state": {"method": "r²SCAN+U", "program": "dft", "energy_above_hull_meV_per_atom": 22}, "notes_on_the_results": {"notes": ["By their coarse meshes of k-points, the list's energies can be several meV off.", "Spins are opposed in all of the Cu–Cu pairs at 3.06 Å. The spins form alternating (010) layers, 3.0 Å apart.", "This is the lowest state found from 17 collinear starts. The list's distances and energies, per Cu, are from rougher runs with fewer k-points, on the structure relaxed from parallel spins. With the two compared states relaxed and with the full k-points, this state lies 2.9 meV per Cu below parallel spins. The order that is lowest in the list has no final run to set against this one, so the pattern of the opposed spins is in doubt. The list leaves out further states, from −1.2 up.", "The electrons with a U may settle in several states, and this is the lowest that a search found in this cell."]}}